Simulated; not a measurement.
{"formula": "SrNbF6", "space_group": "C2", "property": "band gap", "method": {"name": "HSE06, without phonons or spin–orbit coupling", "program": "dft", "known_error": "In our one test on a magnet of a 4d or 5d metal HSE06's gap was about 2 eV wider than the measured one, and in 44 magnetic insulators of 3d metals it missed by 0.7 eV on average."}, "notes": ["Whether the gap is direct is judged in the zone of the magnetic cell, which is 4 times as large as the crystal's primitive cell and folds its bands.", "An atomic sphere holds only a third to three quarters of a 4d or 5d ion's spin.", "The remaining notes are on the crystal's structure and ground state.", "r²SCAN can choose the wrong magnetic order, or give one to a crystal that really has none."], "caution": "The crystal's structure or ground state is in some doubt; see the notes after the results.", "structure": {"cell": {"a": 4.993, "b": 10.192, "c": 5.372, "beta": 91.53}, "sites": [["Sr", "2a", 0, 0, 0], ["Nb", "2b", 0, 0.6788, 0.5], ["F", "4c", 0.1165, 0.8212, 0.2769], ["F", "4c", 0.1237, 0.5368, 0.2714], ["F", "4c", 0.1756, 0.1671, 0.2839]], "relaxed_in": "r²SCAN", "starting_structure": "a calculated one from the Alexandria database"}, "values": {"band_gap_eV": 2.47, "gap_type": "direct", "least_direct_gap_eV": 2.47, "sizes_of_the_largest_moments_within_atomic_spheres_μB": {"Nb": 0.49}}, "ground_state": {"method": "r²SCAN", "program": "dft", "energy_above_hull_meV_per_atom": 66, "band_gap_eV": 0.93, "magnetic_order": "antiferromagnetic", "kind_of_order_is_decided_in_this_method": false}, "notes_on_the_results": {"notes": ["The remaining notes are on the crystal's structure and ground state.", "The crystal's relaxation began in space group P312 with 8 atoms in the primitive cell, and didn't keep that symmetry.", "The magnetic order is undecided, since the lowest states are too close to rank with confidence.", "The gap depends on the order: in r²SCAN and on the same k-points, another state, with a net moment of 1.0 μB per formula unit, has a gap that is 0.10 eV narrower."]}, "run_times": {"this_property": ["HSE06 single point with band energies (32 atoms, 12 k-points, bands at 5 k-points, spin-polarised): 1.8 min on 16 vCPUs (AMD EPYC)."]}}